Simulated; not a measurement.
{"formula": "PbHfO3", "space_group": "Pbam", "property": "the elastic constants, and the bulk, shear and Young's moduli", "method": {"name": "small strains, starting from the crystal as relaxed in PBE+D3", "program": "our DFT code", "run_in": "PBE+D3", "as_run": ["Our DFT code strained the relaxed crystal, in PBE+D3."], "in_general": "The cell is strained slightly along each independent direction, its atoms are relaxed, and the elastic constants are read from the stresses, in the ground state's own method and magnetic order. The moduli are Hill's means for a dense polycrystal at 0 K. They say how a perfect crystal gives at first, and nothing of when it yields or breaks. Our DFT code, VASP or ABINIT gives the forces and stresses, and our own scripts fit the constants to them. Outside our DFT code they also relax the atoms, and they correct VASP's stress for its cutoff."}, "notes": ["Our DFT code strained the relaxed crystal, in PBE+D3."], "values": {"bulk_modulus_in_GPa": 129, "shear_modulus_in_GPa": 75, "Young's_modulus_in_GPa": 188}, "structure": {"cell": {"a": 5.866, "b": 11.761, "c": 8.203}, "sites": [["Pb", "4g", 0.2139, 0.1291, 0], ["Pb", "4h", 0.2103, 0.1229, 0.5], ["Hf", "8i", 0.2433, 0.3756, 0.2504], ["O", "4e", 0, 0, 0.2944], ["O", "4f", 0, 0.5, 0.2733], ["O", "4g", 0.2089, 0.9053, 0], ["O", "4h", 0.2312, 0.8435, 0.5], ["O", "8i", 0.0251, 0.2407, 0.2185]], "relaxed_in": "PBE+D3", "starting_structure": "a measured one from the Crystallography Open Database"}, "notes_on_the_results": {"notes": ["Elastic constants in GPa (atoms relaxed under strains of about 1%, x along a and y in the plane of a and b): C₁₁ = 200, C₁₂ = 86.5, C₁₃ = 59.0, C₂₂ = 259, C₂₃ = 87.7, C₃₃ = 249, C₄₄ = 71.6, C₅₅ = 66.0, C₆₆ = 81.1.", "A polycrystal, by Hill's mean: bulk modulus 129 GPa, shear modulus 74.9 GPa, Young's modulus 188 GPa, Poisson's ratio 0.26."]}, "run_times": {"this_calculation": ["Our DFT code, PBE+D3 relaxation in a fixed cell for the elastic constants, 7 runs (40 atoms, 36 k-points): from 22 s (3 steps) to 4.0 min (11 steps) on 16 vCPUs (AMD EPYC), summing to 12 min."]}}